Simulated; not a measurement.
{"fragment": "CH3F", "formula": "CH3F", "face": "CsCl-type RuSi(110)", "about": "Part of a network of reactions for the thermal atomic layer deposition of RuSi on itself. The slab was cut from the crystal at rev-vdW-DF2's lattice (a = 2.931 Å), and is 6.3 Å thick, with its lowest 50% of atoms held and Ru and Si outermost. In rev-vdW-DF2 it had the lowest surface energy of 8 endings of 5 low-index faces that aren't polar, each in its smallest cell, at chemical potentials midway between those of the film's equilibria with its two neighbouring solids. In rev-vdW-DF2's tests of this slab with Cl, CO and an adatom, a finer k-mesh than the energies' moved an energy of adsorption by up to 0.03 eV (1.5%), a wider cell (where the site was the same) by 0.02 eV (1.1%), and more held layers by 0.04 eV (2.2%), where the percentages are of those energies' mean size. The film is taken to be this form of the crystal, though it may grow in another, or be amorphous.", "method": "Plane-wave PAW DFT. rev-vdW-DF2 made the structures and vibrations, from starts that learned potentials proposed, and r²SCAN+rVV10, optB88-vdW and RPBE are single points on those structures. optB88-vdW is close kin to rev-vdW-DF2, so their agreement shows little, and RPBE has no dispersion, so it binds large fragments too weakly. A star marks what is adsorbed. Each fragment is alone in its cell on a clean face, where a film that grows is crowded and rough. Energies are electronic, with no zero-point energy unless they say so. The slab is Ru32Si32, with its lowest 32 atoms held, in a cell of 0.97 nm² by 25 Å, with a dipole correction. Its k-mesh is 2×2 shifted for structures and 3×3 for energies, which are extrapolated from a Gaussian smearing of 0.2 eV. Each energy had a search for lower electronic states. rev-vdW-DF2's also tested for a magnet, and the other methods have spin only where it found one. Free molecules and solids were relaxed in rev-vdW-DF2 too, in cells and meshes of their own, and each method has one cutoff for them and the slab. Atoms count as bonded within 1.22 times the sum of their covalent radii plus 0.1 Å, and hollows of different stacking aren't told apart. Wavenumbers are with the slab held still, so by the reduced mass the stretch of a bond to one of its atoms is too low, by up to about half where that atom is much the lighter.", "search": "The learned potential PET-MAD relaxed 40 starts, which were made by docking it at random sites. It then tried 16 changes to the lowest. Another learned potential relaxed 96 more starts. DFT relaxed 5 of the proposed structures.", "known_errors": ["Against 9 binding energies of H, O and small molecules on Ru, Rh and Ir, derived from measurements, the mean absolute error was 0.33 eV (29% of the mean size) in rev-vdW-DF2, 0.49 (43%) in r²SCAN+rVV10, 0.33 (29%) in optB88-vdW and 0.29 (25%) in RPBE. In rev-vdW-DF2, all of them were too strong. RPBE's error is mostly that of NH₃ and two alkanes, which it binds too weakly or not at all. In rev-vdW-DF2, 7 differences between them of over 0.2 eV (0.61 on average) were 25% off, and 100% had the right sign. So rev-vdW-DF2 missed our pass mark (0.2 eV and 25%, with differences under 50% off and 85% right in sign). Trends between faces are barely tested. No measured case had a halogen, a precursor or a large ligand, or was on Mo or a compound.", "A random 75 early fragments were searched again, about three times as hard and from another seed. In rev-vdW-DF2 that found a state over 0.1 eV lower (3% of a mean formation energy) in 6 of them, by at most 0.8 eV. The larger ones among them had had about 50 to 65 starts on PET-MAD, where later ones have 112."], "adsorption_energy_eV": {"reaction": "CH3F(g) → CH3F*", "rev-vdW-DF2": -0.21, "r²SCAN+rVV10": -0.31, "optB88-vdW": -0.26, "RPBE": 0.13, "range": "0.44 eV, 193% of their mean size (0.10 eV without RPBE)", "signs": "differ, but only by RPBE's"}, "formation_energy_eV": {"reaction": "CH4(g) + HF(g) → CH3F* + H2(g)", "rev-vdW-DF2": 0.9, "r²SCAN+rVV10": 0.89, "optB88-vdW": 0.81, "RPBE": 1.34, "range": "0.53 eV, 54% of their mean size (0.09 eV without RPBE)", "signs": "agree"}, "desorption": {"about": "Whole, by detailed balance with an ideal gas, assuming that every collision sticks with no barrier, on 15 sites a nm². It may react sooner. The adsorbate's atoms vibrate harmonically on a rigid slab, with imaginary modes and those under 50 cm⁻¹ raised to that, which understates the entropy of what is loosely bound.", "°C": [200, 300, 400], "rev-vdW-DF2_zero_point_change_on_adsorbing_eV": 0.02, "free_energy_of_adsorption_at_10_Pa_eV": {"rev-vdW-DF2": [0.78, 0.97, 1.16], "r²SCAN+rVV10": [0.69, 0.88, 1.07], "optB88-vdW": [0.74, 0.93, 1.12]}, "log10_rate_constant_per_s": {"rev-vdW-DF2": [12.5, 12.7, 12.8], "r²SCAN+rVV10": [11.5, 11.8, 12.1], "optB88-vdW": [12.0, 12.3, 12.4], "range": [1.0, 0.9, 0.7]}, "unbound_at_this_structure_or_too_weakly_bound_for_a_rate_in": ["RPBE"]}, "in_rev-vdW-DF2": {"bonded": "no bond to the slab", "bonds_to_the_slab_Å": "none, and the nearest contact is 2.71 Å", "own_bonds_Å": {"C1–H2": 1.1, "C1–H3": 1.1, "C1–H4": 1.1, "C1–F5": 1.41}, "bader_charge_e": -0.03, "bader_charges_e": {"C1": 0.52, "H2": 0.04, "H3": 0.04, "H4": 0.04, "F5": -0.66}, "work_function_eV": {"clean": 5.14, "with_it": 4.56}, "largest_move_of_a_slab_atom_Å": 0.03, "wavenumbers_cm-1": "23 43 46 75 106 126 957 1144 1145 1416 1430 1433 2945 3029 3047", "structure_Å": "C1 0.00 0.00 3.38; H2 -0.34 -0.02 4.42; H3 0.13 1.03 3.03; H4 0.93 -0.57 3.25; F5 -1.01 -0.61 2.59"}, "run_times": ["a search for a fragment's poses with the learned potential PET-MAD (69 atoms): 114 s on 16 vCPUs (Intel Xeon).", "relaxations with a learned potential, and not DFT (69 atoms): 12 s on one shared H100.", "rev-vdW-DF2 relaxation of a slab, 6 runs (64 to 69 atoms): 22 to 140 s each on 16 vCPUs (AMD EPYC).", "rev-vdW-DF2 single point on a slab, with a search for lower electronic states, 3 runs (64 to 69 atoms): 13 to 188 s each on 16 vCPUs (AMD EPYC).", "r²SCAN+rVV10 single point on a slab, with a search for lower electronic states, 2 runs (64 to 69 atoms): 79 to 149 s each on 16 vCPUs (AMD EPYC, Intel Xeon).", "optB88-vdW single point on a slab, with a search for lower electronic states, 2 runs (64 to 69 atoms): 22 to 104 s each on 16 vCPUs (AMD EPYC, Intel Xeon).", "RPBE single point on a slab, with a search for lower electronic states, 2 runs (64 to 69 atoms): 19 to 25 s each on 16 vCPUs (AMD EPYC).", "rev-vdW-DF2 force constants of an adsorbate by finite differences in the DFT code (69 atoms): 284 s on 16 vCPUs (AMD EPYC)."]}